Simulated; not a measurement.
{"reaction": "[Au(H₂O)₂]⁺ + C₆H₄N₃⁻ ⇌ [Au(C₆H₄N₃)(H₂O)] + H₂O", "what": "Binding of C₆H₄N₃⁻, to give Au(I) with 1 × benzotriazole, at a net charge of 0", "ligand": {"name": "benzotriazole", "as_a_neutral_molecule": "C₆H₅N₃", "SMILES_without_its_movable_protons,_and_with_its_donors_numbered": "c12ccccc1[n-:1][n:2][n:3]2"}, "about": "An equilibrium in water at 25 °C and infinite dilution, of the sort that decides what wet etches, cleans and polishes dissolve and keep in solution. A complex here has one central atom, and is given in its lowest form found, with whatever number of bound waters that has. Ions and ligands are crossed to fill series, so many of these species would really precipitate, polymerise or react further, or form too slowly to be seen, and none of that is considered.", "series": ["Binding of C₆H₄N₃⁻, to give M(I) with 1 × benzotriazole, at a net charge of 0", "Binding of L, with a charge of −1, to give Au(I) with 1 × L, at a net charge of 0", "Binding of C₆H₄N₃⁻, to give Au(I) with n × benzotriazole, at a net charge of +1 − n"], "method": {"solvent": "There are two models of the water, both inside a continuum. The fuller one gives each solute 12 explicit outer waters, beyond any that are bound to its centre. The other has no outer waters. The continuum has no hydrogen bonds, and hydrates small or highly charged ions too weakly, so without outer waters a reaction that neutralises charge is often too favourable by many powers of ten.", "structures": "The learned potential OrbMol-v2, with a cheap continuum and corrections from DFT, searched the number of bound waters, the donors, the protons' places, the shape and the conformation. The lowest forms were then relaxed in B3LYP-D4 by PySCF, in C-PCM water with SMD's radii, with def2-SVP on H to F, def2-TZVP on heavier atoms (less the main groups' f functions), and diffuse functions on N, chalcogens and halogens. They were ranked by their free energy in ωB97M-V, the main method, less 8 kJ/mol for each bound water, which is our estimate of its gain from outer waters. The lowest was given outer waters, as were any close second and any likely form with one or two more bound waters, which may last only among outer ones. The lowest of those was then taken, by that method and the potential's vibrations, or by DFT's own where those were in doubt. It's used in every method. The model with no outer waters uses the form from which that cluster was begun, which needn't be its own lowest. Except under its clusters, a species is described below as it is with no outer waters.", "outer_waters": "The learned potential searched about 250 arrangements of the outer waters on that form, and B3LYP-D4 relaxed the whole of the likeliest cluster in which the solute keeps its protons and ligands. Its vibrations are from one-sided differences of DFT's forces, less the potential's estimate of their anharmonic error. A solute X has the chemical potential of X(H₂O)₁₂, less that of (H₂O)₁₂ at a twelfth of the liquid's concentration. One minimum so stands for the liquid's many arrangements. Bound waters may come off as it relaxes, which leaves more than 12 outer ones, and those further ones are subtracted at water's own chemical potential. The solute's conformation isn't searched again among the waters, so it may keep an inner hydrogen bond that they would really open. A free ligand, or an ion with only water's ligands, usually has the mean of two or three independent searches. Any CCSD(T) value with outer waters is ωB97M-V's, plus what CCSD(T) changes in the reaction without them, in which each proton is for this counted as H₃O⁺ less H₂O. There is none if a species has another form among the waters.", "free_energies": "All methods share the terms for nuclear motion: a rigid rotor with B3LYP-D4's unscaled harmonic vibrations, from differences of its forces, with Grimme's free-rotor entropy for modes under about 100 cm⁻¹. Small imaginary wavenumbers, which waters' nearly free turns often give, count as real. The terms include the spin's multiplicity and the symmetry number, which for a complex and its clusters is that of its donors on the nearest ideal polyhedron, halved if it's chiral and its ligand isn't. A linear complex has the whole molecule's, if that is larger. Other forms, conformers and orbital degeneracy aren't counted. Solutes are at 1 mol/L, and water is the pure liquid.", "energies": "Final energies are single points by PySCF, in the def2-TZVPD basis with density fitting, in SMD's continuum of water at 25 °C, with SMD18's radii for Br and I and at least 2 Å for each metal. Elements past Kr have def2's scalar-relativistic core potentials, and there is no other relativity, no spin–orbit coupling and no counterpoise correction. The second continuum is C-PCM, with 1.2 times the van der Waals radii (1.32 Å for H, and at least 2.4 Å for metals) and no surface tensions. The values in a vacuum are on the same structures. There most ions with two or more negative charges don't bind their last electrons, which only the basis holds in. CCSD(T) is a composite estimate of its basis limit in a vacuum, with ωB97M-V's solvation energy added: Hartree–Fock in quadruple zeta, MP2's correlation extrapolated from triple and quadruple zeta (both by PySCF), and Psi4's DLPNO-CCSD(T) less its local MP2 in triple zeta, with its normal cut-offs, but for a tight one on pairs and looser ones on triples. The bases are jun-cc-pV(n+d)Z for H, B to F and Al to Cl, cc-pwCVnZ for the d block, and aug-cc-pwCVnZ less its highest diffuse shell for the heavier p block, with core potentials from Cu on. The d block's outer cores and the heavier p block's d shells are correlated, and other cores are frozen. On 14 small reactions of ours, the local approximation was 0.014 eV (0.6% of their mean size) from canonical CCSD(T) on average, and at most 0.04 eV (3%), and bound every complex a little too weakly.", "water": "With outer waters, a water molecule's chemical potential is the step from (H₂O)₁₂ to (H₂O)₁₃, by the means of about 16 searches of each. Without them, it's that of one molecule in the continuum, at 55.34 mol/L.", "properties": "Charges, spins and Wiberg's bond orders are of ωB97M-V's orbitals in SMD, in intrinsic atomic orbitals that are built on the free atoms' Hartree–Fock orbitals. The frontier levels are that calculation's too, where the lowest empty one is often a diffuse state, and the dipole is about the centre of mass.", "tests": "Of 464 species that were searched again with twice the starts, 13 came out over 14 kJ/mol lower with outer waters, which is 2.5 powers of ten in a constant, and 13 as much higher. The largest fall was 25 kJ/mol. Of 925 searches of outer waters on ions that had several, 1 ended over 25 kJ/mol above their middle one, or the lower of two. Such a stray is left out, but wouldn't be noticed in a complex with a ligand, which nearly always has only one. In 189 reactions with no outer waters, ωB97M-V/def2-QZVPPD was 2.9 kJ/mol from the main method on average (4.2% of their free energies' mean size). In 189 reactions with no outer waters, ωB97M-V by Psi4 was 0.9 kJ/mol from the main method on average (1.3% of their free energies' mean size).", "runs": "The runs below include those on rival forms, whose warnings needn't apply to the forms that are used."}, "results": [{"model": "with 12 outer waters", "equation": "[Au(H₂O)₂]⁺ + C₆H₄N₃⁻ ⇌ [Au(C₆H₄N₃)(H₂O)] + H₂O", "known_error": "Against 553 binding constants that were measured, or follow from measured constants, ωB97M-V's values with 12 outer waters were 2.5 powers of ten off on average (50% of their mean size), with a mean error of +1.8. The other methods' average misses were: PBE0-D3(BJ) 3.3, r²SCAN-D4 2.9, CCSD(T) 2.5 (on 131). Between like-charged cases that differ only in the ion or the ligand, the 2741 changes were off by 67% of their measured mean size, and 92% of the 1754 of a power of ten or more had the right sign. Within one oxidation state, the 2708 changes were off by 67% of their measured mean size, and 92% of the 1736 of a power of ten or more had the right sign. The check of ωB97M-V, whose marks were 2 powers of ten, 50% and 85%, was missed. For the 270 with a ligand that we class, like this one, as binding by one donor, the mean error was +0.3, with a standard deviation of 1.9. For the 47 with this case's charges, the mean error was +0.0, with a standard deviation of 2.1. Too few have this ion or this ligand to give an error for those.", "scatter": "Independent searches of one solute's outer waters scatter by about 6 kJ/mol, which here is a standard deviation of about 1.3 in the value.", "log₁₀ K of binding": {"ωB97M-V": 13.6, "PBE0-D3(BJ)": 14.1, "r²SCAN-D4": 13.7, "CCSD(T)": 15.5}, "agreement": "The 4 methods agree in sign, and span 1.9, or 14% of ωB97M-V's value. They share the structures and the model of the water, whose errors aren't in that spread."}, {"model": "with no outer waters", "equation": "[Au(H₂O)₂]⁺ + C₆H₄N₃⁻ ⇌ [Au(C₆H₄N₃)(H₂O)] + H₂O", "known_error": "Against 553 binding constants that were measured, or follow from measured constants, ωB97M-V's values with no outer waters were 9.3 powers of ten off on average (185% of their mean size), with a mean error of +9.3. The other methods' average misses were: PBE0-D3(BJ) 10.0, r²SCAN-D4 10.1, LC-ωPBE-D3(BJ) 10.4, CCSD(T) 9.1 (on 188). Between like-charged cases that differ only in the ion or the ligand, the 2741 changes were off by 121% of their measured mean size, and 93% of the 1754 of a power of ten or more had the right sign. Within one oxidation state, the 2708 changes were off by 120% of their measured mean size, and 93% of the 1736 of a power of ten or more had the right sign. The check of ωB97M-V, whose marks were 2 powers of ten, 50% and 85%, was missed. For the 270 with a ligand that we class, like this one, as binding by one donor, the mean error was +6.9, with a standard deviation of 5.1. For the 47 with this case's charges, the mean error was +7.4, with a standard deviation of 4.2. Too few have this ion or this ligand to give an error for those.", "log₁₀ K of binding": {"ωB97M-V": 18.1, "PBE0-D3(BJ)": 20.2, "r²SCAN-D4": 20.4, "LC-ωPBE-D3(BJ)": 19.7, "CCSD(T)": 20.1}, "agreement": "The 5 methods agree in sign, and span 2.3, or 13% of ωB97M-V's value. They share the structures and the model of the water, whose errors aren't in that spread.", "in_another_continuum": {"ωB97M-V in C-PCM": 20.7}}], "free_energy's_parts_kJ_per_mol": {"ωB97M-V energy in a vacuum": -528.6, "ωB97M-V SMD solvation": 412.4, "B3LYP-D4 nuclear motion, with spin and symmetry": 12.7, "total with no outer waters": -103.6, "ωB97M-V change to the model with outer waters": 26.0, "total with 12 outer waters": -77.6}, "species": [{"species": "[Au(H₂O)₂]⁺", "spin": "singlet", "coordination_number": 2, "shape": "linear", "bonds_to_the_centre": [{"donor": "H₂O", "B3LYP-D4_lengths_Å": [2.071, 2.071], "ωB97M-V_bond_orders": [0.32, 0.32]}], "ωB97M-V_charges_e": {"Au": 0.61, "H₂O, on average": 0.2}, "most_positive_proton": {"on": "O", "ωB97M-V_charge_e": 0.456, "B3LYP-D4_bond_length_Å": 0.975}, "ωB97M-V_levels_eV": {"highest filled": -10.307, "lowest empty": 0.31}, "ωB97M-V_dipole_D": 3.7, "ωB97M-V_SMD_solvation_energy_kJ_per_mol": -307.2, "CCSD_T1_diagnostic": 0.0131, "B3LYP-D4_zero_point_energy_kJ_per_mol": 132.3, "B3LYP-D4_symmetric_stretch_of_the_bonds_to_the_centre_cm⁻¹": 413, "symmetry_number": 2, "searched": {"relaxations by the learned potential": 264, "constitutions ranked by DFT": 5, "forms that DFT began to relax": 6}, "its_clusters_with_outer_waters": [{"hydrogen_bonds_given_to_the_outer_waters": 4, "hydrogen_bonds_taken_from_them": 1, "ωB97M-V_charge_on_them_e": 0.39, "B3LYP-D4_bonds_to_the_centre_Å": {"H₂O": [2.047, 2.049]}, "ωB97M-V_chemical_potential_less_that_with_no_outer_waters_kJ_per_mol": -19.6}, {"hydrogen_bonds_given_to_the_outer_waters": 4, "hydrogen_bonds_taken_from_them": 0, "ωB97M-V_charge_on_them_e": 0.42, "B3LYP-D4_bonds_to_the_centre_Å": {"H₂O": [2.046, 2.055]}, "ωB97M-V_chemical_potential_less_that_with_no_outer_waters_kJ_per_mol": -24.2}, {"hydrogen_bonds_given_to_the_outer_waters": 4, "hydrogen_bonds_taken_from_them": 0, "ωB97M-V_charge_on_them_e": 0.4, "B3LYP-D4_bonds_to_the_centre_Å": {"H₂O": [2.044, 2.048]}, "ωB97M-V_chemical_potential_less_that_with_no_outer_waters_kJ_per_mol": -22.8}]}, {"species": "C₆H₄N₃⁻", "spin": "singlet", "ωB97M-V_most_negative_donor's_charge_e": -0.39, "ωB97M-V_levels_eV": {"highest filled": -8.042, "lowest empty": 1.337}, "ωB97M-V_dipole_D": 9.48, "ωB97M-V_SMD_solvation_energy_kJ_per_mol": -246.2, "CCSD_T1_diagnostic": 0.0124, "B3LYP-D4_zero_point_energy_kJ_per_mol": 244.1, "symmetry_number": 2, "searched": {"relaxations by the learned potential": 176, "constitutions ranked by DFT": 1, "forms that DFT began to relax": 2}, "its_clusters_with_outer_waters": [{"hydrogen_bonds_given_to_the_outer_waters": 0, "hydrogen_bonds_taken_from_them": 5, "ωB97M-V_charge_on_them_e": -0.36, "ωB97M-V_chemical_potential_less_that_with_no_outer_waters_kJ_per_mol": -1.6}, {"hydrogen_bonds_given_to_the_outer_waters": 0, "hydrogen_bonds_taken_from_them": 5, "ωB97M-V_charge_on_them_e": -0.35, "ωB97M-V_chemical_potential_less_that_with_no_outer_waters_kJ_per_mol": -9.4}, {"hydrogen_bonds_given_to_the_outer_waters": 0, "hydrogen_bonds_taken_from_them": 4, "ωB97M-V_charge_on_them_e": -0.36, "ωB97M-V_chemical_potential_less_that_with_no_outer_waters_kJ_per_mol": -2.5}]}, {"species": "[Au(C₆H₄N₃)(H₂O)]", "spin": "singlet", "coordination_number": 2, "shape": "linear", "opposite_each_other": ["H₂O and ring N (like atom 1) of C₆H₄N₃"], "bonds_to_the_centre": [{"donor": "ring N (like atom 1) of C₆H₄N₃", "B3LYP-D4_lengths_Å": [1.996], "ωB97M-V_bond_orders": [0.49]}, {"donor": "H₂O", "B3LYP-D4_lengths_Å": [2.094], "ωB97M-V_bond_orders": [0.27]}], "ωB97M-V_charges_e": {"Au": 0.51, "C₆H₄N₃": -0.69, "H₂O": 0.18}, "most_positive_proton": {"on": "O", "ωB97M-V_charge_e": 0.453, "B3LYP-D4_bond_length_Å": 0.974}, "ωB97M-V_levels_eV": {"highest filled": -8.515, "lowest empty": 0.772}, "ωB97M-V_dipole_D": 14.22, "ωB97M-V_SMD_solvation_energy_kJ_per_mol": -110.2, "CCSD_T1_diagnostic": 0.0129, "B3LYP-D4_zero_point_energy_kJ_per_mol": 315.9, "symmetry_number": 1, "searched": {"relaxations by the learned potential": 440, "constitutions ranked by DFT": 19, "forms that DFT began to relax": 11}, "other_forms": [{"form": "[Au(C₆H₅N₃)(OH)]", "spin": "singlet", "shape": "linear", "donors": {"ring N (like atom 1) of C₆H₅N₃": 1, "OH": 1}, "the_ligands'_movable_protons_are_on": {"ring N (like atom 1)": 1}, "free_energy_above_it_with_no_outer_waters_kJ_per_mol": {"ωB97M-V": 3.2, "PBE0-D3(BJ)": -4.4, "r²SCAN-D4": -8.7, "LC-ωPBE-D3(BJ)": -4.4}}], "B3LYP-D4_harmonic_wavenumbers_cm⁻¹": "23 69 78 147 156 225 251 291 426 441 466 552 562 586 656 670 739 768 795 799 879 922 979 1012 1019 1074 1124 1145 1147 1267 1297 1312 1353 1431 1474 1521 1586 1629 1666 3182 3191 3200 3204 3714 3782", "B3LYP-D4_atoms_Å": "Au 0.000 0.000 0.000; C 3.367 -0.243 2.456; C 4.059 -0.789 3.557; C 3.403 -1.759 4.298; C 2.088 -2.190 3.966; C 1.396 -1.662 2.886; C 2.061 -0.677 2.133; N 1.708 0.053 1.032; N 2.728 0.870 0.710; N 3.725 0.714 1.541; H 5.068 -0.456 3.809; H 3.902 -2.209 5.160; H 1.614 -2.958 4.583; H 0.387 -1.990 2.629; O -1.776 -0.040 -1.108; H -2.035 -0.941 -1.371; H -2.537 0.323 -0.619", "forms_compared_with_outer_waters": {"about": "Each is from its own search, and as DFT left it. Their free energies are by ωB97M-V and the learned potential's vibrations, and are unsure by about 10 kJ/mol. ", "forms": [{"form": "[Au(C₆H₄N₃)(H₂O)]", "spin": "singlet", "shape": "linear", "donors": {"ring N (like atom 1) of C₆H₄N₃": 1, "H₂O": 1}, "free_energy_kJ_per_mol": 0}, {"form": "[Au(C₆H₅N₃)(OH)]", "spin": "singlet", "shape": "linear", "donors": {"ring N (like atom 1) of C₆H₅N₃": 1, "OH": 1}, "the_ligands'_movable_protons_are_on": {"ring N (like atom 1)": 1}, "free_energy_kJ_per_mol": 20}]}, "its_clusters_with_outer_waters": [{"hydrogen_bonds_given_to_the_outer_waters": 2, "hydrogen_bonds_taken_from_them": 2, "ωB97M-V_charge_on_them_e": 0.03, "B3LYP-D4_bonds_to_the_centre_Å": {"ring N (like atom 1) of C₆H₄N₃": [2.006], "H₂O": [2.063]}, "ωB97M-V_chemical_potential_less_that_with_no_outer_waters_kJ_per_mol": -9.8}], "the_first_cluster's_B3LYP-D4_atoms_Å": "Au 0.000 0.000 0.000; C 3.633 -0.300 2.072; C 4.447 -0.852 3.083; C 3.875 -1.829 3.882; C 2.530 -2.258 3.695; C 1.721 -1.723 2.705; C 2.299 -0.730 1.891; N 1.821 0.004 0.842; N 2.792 0.818 0.420; N 3.880 0.661 1.129; H 5.477 -0.521 3.223; H 4.466 -2.287 4.679; H 2.129 -3.032 4.354; H 0.689 -2.048 2.558; O -1.876 0.058 -0.858; H -2.024 -0.688 -1.511; H -1.924 0.911 -1.410; O 4.029 0.116 -3.189; H 3.740 0.957 -2.750; H 4.754 -0.219 -2.640; O 0.698 1.560 -3.305; H 1.471 2.021 -2.905; H 0.895 0.610 -3.146; O -1.786 2.218 -2.293; H -2.373 2.117 -3.084; H -0.876 2.055 -2.643; O 1.618 -1.105 -2.938; H 2.548 -0.767 -3.009; H 1.476 -1.301 -1.999; O -3.248 1.786 -4.583; H -3.726 0.945 -4.391; H -2.437 1.519 -5.069; O 6.009 2.301 0.533; H 5.258 1.693 0.792; H 6.312 2.699 1.363; O -0.742 1.064 -5.592; H -0.127 1.410 -4.904; H -0.358 1.314 -6.446; O -2.367 -1.777 -2.710; H -2.422 -2.706 -2.438; H -1.675 -1.739 -3.433; O -0.518 -1.567 -4.631; H 0.301 -1.456 -4.099; H -0.642 -0.692 -5.063; O 2.967 2.300 -1.931; H 3.631 3.007 -1.744; H 2.836 1.831 -1.065; O 4.972 4.071 -1.270; H 5.374 3.492 -0.572; H 4.660 4.858 -0.798; O -4.539 -0.593 -3.934; H -3.826 -1.074 -3.450; H -5.230 -0.436 -3.273"}], "run_times": ["a search by a learned potential (OrbMol-v2, with a cheap continuum), with single points by B3LYP-D4 in C-PCM water in PySCF, 3 runs (3 to 13 atoms): 18 to 128 s each on 8 vCPUs (AMD EPYC).", "relaxation of the likeliest forms by B3LYP-D4 in C-PCM water, in PySCF, 4 runs (3 to 13 atoms): 17 to 96 s each on 4 vCPUs (AMD EPYC).", "a search by a learned potential (OrbMol-v2, with a cheap continuum), with single points and forces by B3LYP-D4 in C-PCM water in PySCF (10 atoms): 76 s on 8 vCPUs (AMD EPYC).", "vibrations by B3LYP-D4 in C-PCM water, in PySCF, 3 runs (3 to 13 atoms): 5 to 371 s each on 4 vCPUs (AMD EPYC).", "def2-TZVPD single points in PySCF, in four functionals in SMD water, and in ωB97M-V also in C-PCM and a vacuum, 7 runs (3 to 17 atoms): 11 to 626 s each on 4 vCPUs (AMD EPYC, Intel Xeon).", "a search for forms with more bound waters by a learned potential (OrbMol-v2, with a cheap continuum), with single points by B3LYP-D4 in C-PCM water in PySCF, 2 runs (10 to 20 atoms): 23 to 55 s each on 8 vCPUs (AMD EPYC, Intel Xeon).", "a search of outer waters by a learned potential (OrbMol-v2, with a cheap continuum), 8 runs (43 to 53 atoms): 537 to 1,427 s each on 32 vCPUs (AMD EPYC).", "relaxation with outer waters by B3LYP-D4 in C-PCM water, in PySCF, 8 runs (43 to 53 atoms): 338 to 901 s each on 16 vCPUs (AMD EPYC).", "vibrations with outer waters by B3LYP-D4 in C-PCM water, in PySCF, 11 runs (43 to 53 atoms): 1,008 to 2,176 s each on 32 vCPUs (AMD EPYC, Intel Xeon).", "def2-TZVPD single points in PySCF, in three functionals in SMD water, 3 runs (43 atoms): 1,108 to 1,358 s each on 8 vCPUs (AMD EPYC, Intel Xeon).", "def2-TZVPD single points in PySCF, in three functionals in SMD water, 3 runs (49 atoms): 663 to 1,036 s each on 16 vCPUs (AMD EPYC).", "a search by a learned potential (OrbMol-v2, with a cheap continuum), with single points by B3LYP-D4 in C-PCM water in PySCF (20 atoms): 214 s on 16 vCPUs (AMD EPYC).", "relaxation of the likeliest forms by B3LYP-D4 in C-PCM water, in PySCF, 2 runs (17 to 20 atoms): 197 to 479 s each on 8 vCPUs (AMD EPYC).", "a search by a learned potential (OrbMol-v2, with a cheap continuum), with single points and forces by B3LYP-D4 in C-PCM water in PySCF (23 atoms): 321 s on 16 vCPUs (AMD EPYC).", "vibrations by B3LYP-D4 in C-PCM water, in PySCF, 2 runs (17 atoms): 258 to 350 s each on 16 vCPUs (AMD EPYC, Intel Xeon).", "def2-TZVPD single points in PySCF, in three functionals in SMD water, 2 runs (53 atoms): 714 to 1,093 s each on 32 vCPUs (AMD EPYC)."]}